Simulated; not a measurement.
{"formula": "LaSnF7", "space_group": "P2_1", "property": "electric field gradients and quadrupole couplings", "method": {"name": "r²SCAN", "program": "dft", "known_error": "In our tests on 74 crystals, 83 quadrupole couplings of various elements lay typically 10% from the measured ones, and within 25% four times in five, though small ones can be far off."}, "notes": ["The gradients are for atoms at rest. Vzz is the tensor's principal value of largest size. A coupling is the size of eQVzz/h, for the isotope's tabulated quadrupole moment Q (Stone, IAEA, INDC(NDS)-0833, 2021). A site's number counts its element's sites in the structure's order.", "Spin–orbit coupling is left out, which can move the gradients at and beside Sn. In our tests it moved some heavy elements' by next to nothing, and Bi's in Bi₂Se₃ by over half.", "The remaining notes are on the crystal's structure and ground state.", "The gap of a halide in r²SCAN is typically 25 to 35% too narrow, by our tests."], "caution": "Some of these results are doubtful; see the notes after them.", "structure": {"cell": {"a": 6.29, "b": 5.808, "c": 8.459, "beta": 102.05}, "sites": [["La", "2a", 0.1621, 0, 0.1884], ["Sn", "2a", 0.3073, 0.0106, 0.7228], ["F", "2a", 0.0609, 0.7977, 0.7123], ["F", "2a", 0.0643, 0.6709, 0.0305], ["F", "2a", 0.1113, 0.2795, 0.7077], ["F", "2a", 0.2613, 0.001, 0.4861], ["F", "2a", 0.3588, 0.021, 0.9607], ["F", "2a", 0.4524, 0.729, 0.2739], ["F", "2a", 0.4781, 0.258, 0.2609]], "relaxed_in": "r²SCAN", "starting_structure": "a guess, made by putting other elements into another crystal's structure, and relaxing or resizing it with learned potentials"}, "values": {"sites": {"La": {"Vzz_1e21_V_per_m2": -7.73, "asymmetry": 0.97, "Vzz_axis": "at 28° to its shortest bond (to F)", "isotope": "139La", "quadrupole_coupling_size_MHz": 38.5, "highest_NQR_line_MHz": 7.42}, "Sn": {"Vzz_1e21_V_per_m2": -1.35, "asymmetry": 0.97}, "F1": {"Vzz_1e21_V_per_m2": 12.7, "asymmetry": 0.09}, "F2": {"Vzz_1e21_V_per_m2": 3.73, "asymmetry": 0.64}, "F3": {"Vzz_1e21_V_per_m2": 12.1, "asymmetry": 0.04}, "F4": {"Vzz_1e21_V_per_m2": 13.1, "asymmetry": 0.03}, "F5": {"Vzz_1e21_V_per_m2": 12.3, "asymmetry": 0.08}, "F6": {"Vzz_1e21_V_per_m2": 12.2, "asymmetry": 0.08}, "F7": {"Vzz_1e21_V_per_m2": 12.5, "asymmetry": 0.08}}}, "ground_state": {"method": "r²SCAN", "program": "dft", "energy_above_hull_meV_per_atom": 6, "magnetic_order": "none"}, "notes_on_the_results": {"notes": ["Where the asymmetry is near 1, Vzz's sign and axis say little.", "The remaining notes are on the crystal's structure and ground state.", "The crystal lies 6 meV per atom above another structure of this formula, one from the Materials Project in space group P2_1/c."]}, "run_times": {"this_property": ["r²SCAN single point with electric field gradients (18 atoms, 120 k-points): 12 s on 16 vCPUs (AMD EPYC)."]}}